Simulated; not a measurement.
{"formula": "Ca6PtO8", "space_group": "Fm-3m", "property": "dielectric response", "method": {"name": "r²SCAN perturbation theory, at 0 K", "program": "dft", "known_error": "In our tests against measurements, in r²SCAN, electronic permittivities under 5, in transition metals' compounds, were typically 10% off (4 crystals), and static ones under 20 were 4% off (85, mostly measured at room temperature)."}, "notes": ["The indices and the reflectance, at normal incidence, hold well below the gap and above the vibrations, and the polarisability is by Clausius and Mossotti's relation.", "Tensors have x along a and y in the plane of a and b, and a Born tensor is that of the atom at its site's listed position, with a row for each direction of the field. An element's sites are numbered in the structure's order.", "The listed frequencies are harmonic, at Γ and transverse, with each degenerate set given once. Stability away from Γ wasn't calculated.", "The values leave out spin–orbit coupling.", "The remaining notes are on the crystal's structure and ground state.", "In our tests on compounds of Rh, Ir, Pd, Pt or Au with oxygen or a halogen, the gap in r²SCAN was typically 30 to 50% narrower than HSE06's, which may itself be too wide.", "With spin–orbit coupling a gap in r²SCAN is usually too narrow, so it needn't be nearer the real one than the gap without."], "structure": {"cell": {"a": 9.444}, "sites": [["Ca", "24d", 0, 0.25, 0.25], ["Pt", "4a", 0, 0, 0], ["O", "8c", 0.25, 0.25, 0.25], ["O", "24e", 0.2206, 0, 0]], "relaxed_in": "r²SCAN", "starting_structure": "a guess, made by putting other elements into another crystal's structure, and relaxing or resizing it with learned potentials"}, "values": {"static_permittivity": 11.0, "electronic_permittivity": 3.69, "ionic_permittivity": 7.26, "refractive_index": 1.92, "principal_refractive_indices": [1.921, 1.921, 1.921], "birefringence": 0.0, "reflectance_below_the_gap": 0.099, "electronic_polarisability_Å3_per_formula_unit": 23.8, "static_permittivity_tensor": [[11.0, 0, 0], [0, 11.0, 0], [0, 0, 11.0]], "electronic_permittivity_tensor": [[3.69, 0, 0], [0, 3.69, 0], [0, 0, 3.69]], "born_charges_e": [{"site": "Ca", "mean": 2.35, "tensor": [[2.41, 0, 0], [0, 2.32, 0.97], [0, 0.97, 2.32]]}, {"site": "Pt", "mean": 2.06}, {"site": "O1", "mean": -2.26}, {"site": "O2", "mean": -1.94, "tensor": [[-2.45, 0, 0], [0, -1.68, 0], [0, 0, -1.68]]}], "infrared_active_frequencies_cm-1": [148, 281, 303, 342, 402, 452], "permittivity_that_each_adds": [2.16, 0.39, 0.21, 3.46, 0.13, 0.92], "other_optical_frequencies_cm-1": [145, 180, 207, 335, 345, 382, 399, 475, 486, 527], "highest_polar_longitudinal_frequency_cm-1": 582}, "ground_state": {"method": "r²SCAN", "program": "dft", "energy_above_hull_meV_per_atom": 0, "magnetic_order": "none"}, "notes_on_the_results": {"notes": ["Of the 7.26 that the ions add to the mean permittivity, 3.46 comes from the vibration at 342 cm⁻¹ (kinetic energy 80% O and 20% Ca), 2.16 from that at 148 cm⁻¹ (46% Pt, 40% Ca and 14% O) and 0.92 from that at 452 cm⁻¹ (75% O and 16% Pt). The polar vibrations' mean frequency, weighted by what each adds and taken over inverse squares, is 227 cm⁻¹.", "The lowest optical vibration's kinetic energy is 98% Ca, and the highest one's 100% O.", "The structure's symmetry forbids piezoelectricity."]}, "run_times": {"this_property": ["r²SCAN DFPT Γ-point phonons, permittivity and Born charges with their ground state (15 atoms, 4×4×4 k-mesh, further k-points of its own for the field's response): 23 s on 16 vCPUs (AMD EPYC)."]}}